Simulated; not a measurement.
{"material": "amorphous SiO₂/largely crystalline HfO₂ with an oxide layer of 75% Tl and 25% Al", "family": "dipole layers between amorphous silica and largely crystalline hafnia", "design": {"dopant": "Al", "codopant": "Tl", "share": 75}, "added_cations_1e14_per_cm2": {"Al": 1.81, "Tl": 5.44}, "method": "Learned potentials made this structure. NEP89 quenched the two films, and PET-MAD relaxed them, and then, with every mass set to 25 u, melted the middle of the stack at 5000 K, held it at 3200 K for 4.5 ps, cooled it to 1400 K in 9 ps and then to 100 K, and relaxed it. r²SCAN at 500 eV (PAW, Γ point, dipole correction) then relaxed it for up to 12 steps, towards 0.12 eV/Å. Atoms tagged 0 stayed where the potentials put them, and those tagged 2 moved as one body. The undoped stacks' and crystalline oxides' values were calculated beforehand in the DFT code, with the same PAW files. A threshold shift is the vacuum step of a blank, which is the same stack with a layer of HfO₂, less this stack's.", "check_against_measurements": "This method missed its check: for six elements, differences between mean shifts were 0.32 V off, where 0.25 was allowed and predicting no change gives 0.44. That supports a large change's direction, and not its size. The other quantities are unchecked. Measured with Al alone, in other stacks: +40 mV for each 10¹⁴/cm² (Suarez-Segovia et al., IEEE Electron Device Letters), and +0.12 V for 0.56 nm of its oxide (Zheng et al., IEEE Transactions on Electron Devices, 2022). No measured shift was compared for Tl.", "limits": "There is no silicon channel, gate metal or fixed charge, and the layer was put at the interface by hand. The potentials have no explicit long-range electrostatics. PET-MAD's energies favour large dipoles more than r²SCAN's do, so it probably exaggerates differences between layers. The slab's free faces can set its gap. The melt's height is fixed by an assumed volume for each oxide, which the added thickness mostly repeats.", "note": "This is one small glass. Its step scatters from glass to glass by 0.6 to 1.2 V, depending on the layer, so only the mean of many is a prediction. A state's shares are as the DFT code divides it among the atoms, and another division would give other shares.", "zero_of_the_shifts": "The blank only adds HfO₂ to HfO₂, which should shift nothing, yet its vacuum step lies 0.26 ± 0.05 V from that of the stack with no layer, for an unknown cause. So the zero of these shifts is unsure by about that much, and those from the blank were mostly more negative than the measured ones.", "threshold_shift_of_all_cells_V": {"mean": -1.077, "standard_error": 0.091, "cells": 123, "mean_from_the_stack_with_no_layer": -0.815}, "r2SCAN": {"vacuum_step_hafnia_less_silica_eV": -1.209, "slab_gap_eV": 3.496, "highest_filled_state_shares": {"O": 0.55, "Si": 0.02, "Hf": 0.02, "Tl": 0.4, "Al": 0.0}, "lowest_empty_state_shares": {"O": 0.38, "Si": 0.0, "Hf": 0.61, "Tl": 0.0, "Al": 0.0}, "threshold_shift_V": 0.475, "largest_force_left_eV_per_angstrom": 0.114, "dopants": {"Al": {"effective_coordination_number": 3.9, "oxygen_bond_angstrom": 1.776, "share_of_its_oxygens_on_Si": 0.0, "share_of_its_oxygens_on_Hf": 0.86}, "Tl": {"effective_coordination_number": 4.42, "oxygen_bond_angstrom": 2.757, "share_of_its_oxygens_on_Si": 0.5, "share_of_its_oxygens_on_Hf": 0.57}}, "Si_O_Si_bridges": 44, "oxygens_on_one_Si": 8, "O_O_bonds": 0}, "structure_from_the_learned_potentials": {"cell_angstrom": [10.5, 10.5, 29.0], "elements": "O O Si O O O O O O O Si O O O Si Si O O Si Si O O Si Si O O Si O Si Si O Si Si Si Si Si O Si Si O Si O Si O O O O O Si O O O O O O Si O O O O O O O Si O O Si O O O O O O Hf Hf Hf O O O Hf O O O O O Hf O O O Hf Hf Hf O O O Hf O O O O O Hf O O O O O O O Hf O O O O Hf O Hf O O Hf Hf O O O Hf O O O O O Hf O Hf Hf Hf Hf O Hf O O O Hf O Hf O O Tl Al Tl O Tl Tl Tl O O O Al Tl", "tags": "10100010110100101111011010000011100011111111101011110000100000100001011122112221211122111112122221211212212122121111121221112222222111121112222111111111111111", "positions_angstrom": [[8.414, 8.875, 10.08], [10.096, 2.97, 6.122], [1.001, 10.011, 11.341], [10.276, 7.886, 8.245], [8.275, 9.634, 7.602], [0.673, 5.413, 7.363], [8.165, 4.792, 10.499], [6.567, 9.819, 5.457], [1.201, 6.336, 9.836], [0.251, 0.938, 11.487], [7.968, 6.648, 6.471], [8.032, 7.877, 12.595], [10.433, 0.871, 7.666], [6.603, 4.826, 8.463], [5.873, 5.149, 14.864], [10.237, 1.318, 6.112], [4.136, 3.207, 13.019], [9.17, 2.206, 13.118], [7.77, 1.357, 13.177], [2.44, 5.544, 10.53], [8.426, 7.992, 5.615], [3.005, 2.345, 11.021], [5.652, 3.443, 12.433], [3.906, 7.888, 8.021], [3.603, 6.541, 11.018], [9.047, 0.356, 5.487], [1.273, 0.52, 8.497], [5.052, 3.951, 6.641], [8.095, 9.594, 5.989], [8.754, 8.41, 8.553], [5.639, 4.062, 10.919], [4.893, 7.53, 10.802], [2.986, 2.824, 9.492], [2.573, 0.771, 5.957], [4.541, 2.48, 7.092], [5.128, 10.182, 6.122], [2.268, 9.828, 12.252], [10.494, 2.327, 12.2], [8.695, 9.033, 11.707], [7.83, 8.842, 15.532], [6.62, 5.083, 10.069], [5.237, 8.309, 12.159], [2.676, 3.251, 12.325], [2.869, 4.435, 9.417], [2.15, 4.736, 11.91], [2.347, 10.496, 7.393], [6.503, 2.065, 12.412], [4.578, 6.407, 7.872], [9.018, 3.42, 10.016], [10.282, 3.5, 11.102], [6.166, 6.59, 10.399], [8.211, 2.095, 10.164], [7.896, 7.128, 8.04], [5.435, 1.147, 6.804], [3.135, 2.264, 6.296], [9.962, 4.317, 7.084], [7.975, 10.375, 12.438], [4.354, 2.448, 8.698], [2.32, 7.533, 7.782], [6.473, 6.124, 6.114], [8.878, 5.3, 6.361], [1.109, 0.936, 5.276], [4.367, 8.406, 9.505], [0.96, 6.769, 8.257], [9.624, 3.639, 8.531], [4.681, 8.892, 7.007], [5.628, 5.337, 7.264], [1.742, 2.026, 8.89], [3.78, 10.468, 5.198], [10.309, 8.971, 11.809], [1.361, 2.646, 13.101], [1.208, 9.96, 9.7], [5.762, 5.695, 21.792], [7.017, 2.193, 23.373], [0.299, 3.489, 16.813], [1.549, 2.29, 19.879], [8.486, 5.697, 21.978], [5.763, 2.194, 21.791], [5.725, 0.444, 23.748], [3.483, 5.729, 19.56], [5.724, 7.45, 23.747], [0.096, 2.383, 18.568], [6.073, 6.736, 14.704], [6.947, 0.754, 19.876], [0.47, 3.946, 23.739], [9.602, 7.445, 22.266], [1.826, 6.82, 19.203], [9.686, 0.369, 20.164], [4.572, 3.969, 20.231], [0.252, 9.266, 19.545], [6.566, 8.489, 14.01], [7.019, 9.192, 23.373], [3.352, 2.178, 18.68], [3.238, 2.196, 21.987], [5.766, 9.19, 21.79], [9.6, 3.945, 22.265], [0.471, 0.445, 23.74], [7.393, 8.458, 18.957], [8.487, 9.194, 21.979], [9.412, 3.914, 20.196], [5.248, 9.768, 14.716], [4.35, 7.448, 22.277], [9.149, 3.142, 15.916], [8.167, 7.443, 23.796], [2.912, 3.945, 23.799], [4.578, 7.486, 20.02], [5.724, 3.948, 23.748], [1.845, 4.258, 19.852], [8.165, 3.945, 23.792], [1.762, 9.194, 23.373], [6.904, 2.968, 18.54], [0.47, 7.445, 23.74], [8.33, 1.048, 17.514], [1.911, 2.086, 16.579], [7.281, 2.532, 16.341], [5.077, 1.973, 16.378], [8.535, 1.942, 19.354], [0.513, 5.689, 21.783], [3.918, 5.035, 17.822], [1.764, 5.693, 23.372], [7.019, 5.695, 23.373], [9.875, 7.426, 20.147], [4.456, 0.38, 20.187], [7.363, 1.312, 14.73], [9.6, 0.446, 22.267], [3.235, 9.198, 21.987], [2.911, 0.446, 23.802], [3.236, 5.697, 21.986], [0.51, 2.193, 21.785], [8.166, 0.444, 23.794], [4.351, 0.446, 22.278], [5.853, 10.002, 17.611], [7.997, 9.522, 17.34], [5.761, 9.331, 19.607], [5.319, 2.156, 19.614], [4.352, 3.948, 22.276], [3.259, 10.212, 16.633], [3.538, 3.63, 16.486], [10.301, 5.198, 17.758], [0.512, 9.19, 21.785], [8.483, 2.194, 21.979], [1.764, 2.195, 23.371], [2.91, 7.445, 23.8], [0.196, 5.615, 19.628], [1.69, 0.213, 19.117], [9.939, 9.145, 17.812], [3.174, 8.052, 13.557], [2.567, 0.844, 17.691], [1.313, 0.075, 14.776], [6.741, 4.435, 16.014], [7.112, 5.752, 19.302], [6.383, 0.679, 9.851], [9.128, 5.6, 13.014], [1.796, 4.513, 15.97], [6.382, 4.508, 13.41], [4.338, 4.75, 15.091], [4.904, 0.126, 16.203], [1.42, 6.934, 16.473]]}, "structure_after_r2SCAN": {"cell_angstrom": [10.5, 10.5, 29.0], "elements": "O O Si O O O O O O O Si O O O Si Si O O Si Si O O Si Si O O Si O Si Si O Si Si Si Si Si O Si Si O Si O Si O O O O O Si O O O O O O Si O O O O O O O Si O O Si O O O O O O Hf Hf Hf O O O Hf O O O O O Hf O O O Hf Hf Hf O O O Hf O O O O O Hf O O O O O O O Hf O O O O Hf O Hf O O Hf Hf O O O Hf O O O O O Hf O Hf Hf Hf Hf O Hf O O O Hf O Hf O O Tl Al Tl O Tl Tl Tl O O O Al Tl", "tags": "10100010110100101111011010000011100011111111101011110000100000100001011122112221211122111112122221211212212122121111121221112222222111121112222111111111111111", "positions_angstrom": [[8.426, 8.875, 10.068], [10.096, 2.97, 6.122], [1.011, 10.021, 11.328], [10.276, 7.886, 8.245], [8.275, 9.634, 7.602], [0.673, 5.413, 7.363], [8.144, 4.775, 10.507], [6.567, 9.819, 5.457], [1.195, 6.328, 9.837], [0.207, 0.926, 11.423], [7.968, 6.648, 6.471], [8.092, 7.792, 12.535], [10.433, 0.871, 7.666], [6.603, 4.826, 8.463], [5.898, 5.119, 14.784], [10.237, 1.318, 6.112], [4.124, 3.141, 12.992], [9.126, 2.168, 13.044], [7.747, 1.293, 13.117], [2.432, 5.535, 10.534], [8.426, 7.992, 5.615], [2.981, 2.328, 11.0], [5.635, 3.367, 12.39], [3.906, 7.888, 8.021], [3.587, 6.539, 11.023], [9.047, 0.356, 5.487], [1.273, 0.52, 8.497], [5.052, 3.951, 6.641], [8.095, 9.594, 5.989], [8.754, 8.41, 8.553], [5.619, 4.015, 10.892], [4.881, 7.51, 10.786], [2.979, 2.823, 9.478], [2.573, 0.771, 5.957], [4.541, 2.48, 7.092], [5.128, 10.182, 6.122], [2.258, 9.911, 12.274], [10.468, 2.305, 12.157], [8.736, 8.98, 11.683], [7.879, 8.826, 15.395], [6.601, 5.053, 10.069], [5.27, 8.316, 12.108], [2.656, 3.217, 12.31], [2.872, 4.434, 9.418], [2.15, 4.71, 11.907], [2.347, 10.496, 7.393], [6.466, 1.975, 12.351], [4.578, 6.407, 7.872], [8.998, 3.422, 10.001], [10.266, 3.489, 11.076], [6.141, 6.554, 10.396], [8.177, 2.102, 10.125], [7.896, 7.128, 8.04], [5.435, 1.147, 6.804], [3.135, 2.264, 6.296], [9.962, 4.317, 7.084], [7.984, 10.304, 12.413], [4.354, 2.448, 8.698], [2.32, 7.533, 7.782], [6.473, 6.124, 6.114], [8.878, 5.3, 6.361], [1.109, 0.936, 5.276], [4.364, 8.401, 9.502], [0.96, 6.769, 8.257], [9.624, 3.639, 8.531], [4.681, 8.892, 7.007], [5.628, 5.337, 7.264], [1.735, 2.034, 8.866], [3.78, 10.468, 5.198], [10.346, 8.951, 11.788], [1.329, 2.608, 13.066], [1.239, 9.955, 9.694], [5.779, 5.652, 21.591], [7.034, 2.15, 23.172], [0.297, 3.446, 16.628], [1.573, 2.259, 19.702], [8.502, 5.654, 21.778], [5.78, 2.151, 21.59], [5.742, 0.402, 23.547], [3.502, 5.693, 19.386], [5.74, 7.407, 23.547], [0.132, 2.354, 18.383], [6.134, 6.693, 14.595], [6.974, 0.712, 19.701], [0.487, 3.903, 23.539], [9.618, 7.403, 22.066], [1.849, 6.787, 19.019], [9.714, 0.32, 19.966], [4.578, 3.914, 20.034], [0.299, 9.218, 19.354], [6.608, 8.449, 13.898], [7.036, 9.149, 23.172], [3.356, 2.166, 18.469], [3.254, 2.154, 21.787], [5.782, 9.148, 21.589], [9.616, 3.903, 22.064], [0.488, 0.402, 23.54], [7.402, 8.417, 18.77], [8.504, 9.152, 21.779], [9.447, 3.877, 20.001], [5.27, 9.716, 14.576], [4.366, 7.406, 22.077], [9.139, 3.116, 15.748], [8.183, 7.401, 23.596], [2.928, 3.903, 23.599], [4.599, 7.455, 19.822], [5.74, 3.905, 23.548], [1.867, 4.219, 19.674], [8.181, 3.903, 23.591], [1.779, 9.152, 23.172], [6.939, 2.942, 18.392], [0.486, 7.403, 23.54], [8.366, 1.034, 17.364], [1.91, 2.023, 16.371], [7.287, 2.506, 16.237], [5.092, 1.945, 16.237], [8.571, 1.909, 19.21], [0.53, 5.647, 21.583], [3.916, 5.013, 17.647], [1.78, 5.65, 23.171], [7.035, 5.653, 23.172], [9.891, 7.387, 19.942], [4.465, 0.344, 19.986], [7.347, 1.237, 14.664], [9.617, 0.404, 22.066], [3.252, 9.155, 21.787], [2.927, 0.403, 23.602], [3.252, 5.654, 21.785], [0.526, 2.151, 21.585], [8.183, 0.401, 23.594], [4.368, 0.404, 22.078], [5.878, 10.007, 17.442], [8.026, 9.515, 17.193], [5.775, 9.283, 19.428], [5.335, 2.112, 19.41], [4.368, 3.905, 22.075], [3.269, 10.169, 16.454], [3.534, 3.595, 16.327], [10.324, 5.159, 17.565], [0.529, 9.148, 21.585], [8.5, 2.152, 21.778], [1.781, 2.152, 23.171], [2.926, 7.403, 23.6], [0.221, 5.582, 19.428], [1.72, 0.189, 18.938], [9.975, 9.132, 17.632], [3.244, 8.195, 13.609], [2.584, 0.812, 17.506], [1.102, 0.038, 14.737], [6.755, 4.428, 15.953], [7.128, 5.723, 18.997], [6.397, 0.637, 9.791], [9.116, 5.487, 13.088], [1.804, 4.464, 15.79], [6.409, 4.409, 13.362], [4.355, 4.749, 14.974], [4.918, 0.098, 16.041], [1.489, 6.88, 16.309]]}, "run_times": ["melt and quench of 2 cells with the learned potential PET-MAD, 64 runs (158 atoms): 2,006 to 5,754 s each on 4 vCPUs (AMD EPYC, Intel Xeon).", "r²SCAN relaxation, 123 runs (158 atoms): 98 to 1,261 s each on 16 vCPUs (AMD EPYC, Intel Xeon).", "HSE06 single point, 4 runs (158 atoms): 378 to 661 s each on 16 vCPUs (AMD EPYC, Intel Xeon)."]}